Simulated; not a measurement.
{"formula": "CsBrF6", "space_group": "R-3", "property": "surface energy and band edges", "of": {"face": "(1 4 -5 0)", "termination": "2 F (out of CsBrF6), with CsBrF4 (out of CsBrF6) at 1.38 Å and CsBrF6 at 2.81 Å beneath it as cut"}, "method": {"name": "r²SCAN on a slab, with HSE06 for the band edges that are marked so", "program": "dft", "known_error": "In our tests on ten faces, ionisation energies were on average 0.4 eV off in HSE06 and 0.8 in r²SCAN, and up to 1.1 and 1.7 too low (MgO), and seven faces' affinities 0.3 and 0.4 eV off on average, and up to 0.9 and 1.2; the surface energy is untested."}, "notes": ["The cut isn't flat, but goes round some atoms.", "The cut breaks 12.4 Cs–F (3.13 Å) bonds per nm², for the two new faces together.", "The slab is bare and stoichiometric. A learned potential (PET-OMat) chose its cut and starting positions, from which r²SCAN relaxed it, with its middle held. A reconstruction may have been missed.", "The remaining notes are on the crystal's structure and ground state.", "The gap of a halide in r²SCAN is typically 25 to 35% too narrow, by our tests."], "caution": "Some of these results are doubtful; see the notes after them.", "structure": {"cell": {"a": 7.886, "c": 8.006}, "sites": [["Cs", "3a", 0, 0, 0], ["Br", "3b", 0, 0, 0.5], ["F", "18f", 0.0521, 0.2139, 0.6377]], "relaxed_in": "r²SCAN", "starting_structure": "a measured one from the Crystallography Open Database", "slab": {"atoms": 88, "thickness_A": 16.4, "surface_cell": {"a": 8.01, "b": 12.34, "gamma": 77.5}}}, "values": {"surface_energy_J_per_m2": 0.1, "ionisation_energy_eV": 8.31, "electron_affinity_eV": 3.97, "ionisation_energy_hse06_eV": 8.92, "electron_affinity_hse06_eV": 3.66, "gap_at_face_eV": 4.33, "tensile_surface_stress_averaged_over_directions_N_per_m": 0.1, "outer_atoms_move_out_from_slab_middle_A": {"F": -0.04}}, "ground_state": {"method": "r²SCAN", "program": "dft", "energy_above_hull_meV_per_atom": 0, "magnetic_order": "none"}, "notes_on_the_results": {"notes": ["The face is weakly bound and r²SCAN lacks long-range dispersion forces, so its surface energy may be too low."]}, "run_times": {"this_property": ["The learned potential PET-OMat, first guess at the structure, which DFT may not use (8 atoms): 9 s on 4 vCPUs (Intel Xeon).", "The learned potential PET-OMat, screening and relaxations of candidate slabs, 3 runs (at most 128 atoms): from 97 s (1 face) to 8.4 min (14 faces) on 16 vCPUs, summing to 12 min.", "r²SCAN relaxation in a fixed cell, 4 runs (cell with vacuum): from 13 s (24 atoms, 12 k-points, 5 steps) to 2.6 min (88 atoms, 4 k-points, 8 steps) on 16 vCPUs, summing to 4.0 min.", "r²SCAN relaxation in a fixed cell (56 atoms, 4 k-points, cell with vacuum, 7 steps): 2.2 min on 4 vCPUs (Intel Xeon 6975P-C).", "r²SCAN single point, 5 runs: from 10 s (8 atoms, 84 k-points) to 43 s (8 atoms, 102 k-points) on 4 vCPUs, summing to 2.0 min.", "r²SCAN single point, 5 runs (cell with vacuum): from 15 s (56 atoms, 2 k-points) to 61 s (88 atoms, 6 k-points) on 16 vCPUs, summing to 2.6 min.", "r²SCAN single point with band energies, 2 runs (cell with vacuum): 52 s (40 atoms, 12 k-points, bands at 29 k-points) and 1.7 min (88 atoms, 6 k-points, bands at 17 k-points) on 16 vCPUs (Intel Xeon).", "r²SCAN single point with band energies (8 atoms, 54 k-points, bands at 1 k-point): 6 s on 4 vCPUs (Intel Xeon).", "HSE06 single point with band energies (8 atoms, 54 k-points, bands at 1 k-point): 9 s on 16 vCPUs (Intel Xeon).", "HSE06 single point, 2 runs (cell with vacuum): 11 s (24 atoms, 6 k-points) and 86 s (56 atoms, 2 k-points) on 16 vCPUs.", "Together these used 6.5 vCPU-hours.", "These runs were for 3 cuts of its faces together."]}}